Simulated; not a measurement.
{"title": "Ga(C₂H₅)₃(g) → Ga(C₂H₅)₂* + C₂H₅*, at two bonded surface atoms (bare Ge and bare Ge) on otherwise H-covered Ge(110)", "sort": "dissociative adsorption", "process": "epitaxy on Ge from the vapour, or its doping, pretreatment or contamination", "equation": "Ga(C₂H₅)₃(g) → Ga(C₂H₅)₂* + C₂H₅*", "surface": "H-covered Ge(110): unreconstructed. Each dangling bond bears H, except at the reacting site. The site is two bonded surface atoms (Ge and Ge), which are bare. What it costs to uncover a site isn't counted. In the equation, * marks a group on the surface.", "molecules": ["triethylgallium"], "series": [{"series": "dissociative adsorption, as the reaction changes (crystal: Ge; face: (110); cover of the other sites: H; at two bonded surface atoms (bare Ge and bare Ge))", "what_changes": "the reaction", "here": "Ga(C₂H₅)₃(g) → Ga(C₂H₅)₂* + C₂H₅*"}, {"series": "dissociative adsorption, as the crystal changes (reaction: Ga(C₂H₅)₃(g) → Ga(C₂H₅)₂* + C₂H₅*; face: (110); cover of the other sites: H; site: two bonded surface atoms)", "what_changes": "the crystal", "here": "Ge, at two bonded surface atoms (bare Ge and bare Ge)"}, {"series": "dissociative adsorption, as the face changes (reaction: Ga(C₂H₅)₃(g) → Ga(C₂H₅)₂* + C₂H₅*; crystal: Ge; cover of the other sites: H)", "what_changes": "the face", "here": "(110), at two bonded surface atoms (bare Ge and bare Ge)"}], "method": {"slab": "The slab has 5 atomic layers, and was built at the bulk's r²SCAN+rVV10 lattice constants. Its lowest layer is held, as is the underside's ending of H. The top's reconstruction and cover were chosen, and weren't tested against others. For this record DFT relaxed all but the 24 held atoms of the slab's 82 (Ge₆₀H₂₂), in a periodic cell of 12.00 by 11.31 Å at 90° (1.36 nm²) that is 27.5 Å high.", "dft": "Plane-wave PAW DFT in our DFT code, with a cutoff of 510 eV (around which the plane waves fade out), a 2×2 mesh of k-points shifted from Γ by 0.5 and 0.5 of a step, Gaussian smearing of 0.02 eV and a dipole correction. Each gas is one molecule in a box, at the same cutoff. Structures were converged on r²SCAN+rVV10's own forces, to 0.03 eV/Å unless a doubt says otherwise, by our optimiser, in which a learned potential only chooses the next point. Each energy is then a single point with a search for lower electronic states, magnetic ones included. The values in HSE06-D3(BJ), rev-vdW-DF2 and RPBE are such single points on r²SCAN+rVV10's structures, and not those methods' own minima or saddles. RPBE has no dispersion term, so can put a state that dispersion binds, as it does a large adsorbed molecule, far too high.", "search": "Paths were searched with the potential PET-MAD (PET-MAD-S 1.6, learned from r²SCAN without spin), with D3(BJ) added. From 2 choices of reacting atoms it relaxed 141 poses with the bonds half made, tried to climb from 22 of them to saddles, and drove the bonds from 10 other starts, and found 13 paths, repeats included. 4 of the lowest paths were then tried in DFT. The record gives one that runs downhill from the gas if there is one, and otherwise the lowest, preferring those without side reactions. Each saddle has a negative curvature in DFT, and was followed down on both sides. A lower path, or another reaction altogether, may exist. Any barrier between the gas and the path's start wasn't searched for in DFT.", "clusters": "A value “on a cluster” is the slab's in HSE06-D3(BJ), plus the named method's less HSE06-D3(BJ)'s on C6H27GaGe6, which is cut from each structure around the reacting atoms, with H on its 10 cut bonds. A gas is its own cluster. Those runs are our DFT code's, all-electron and scalar-relativistic, with the functionals in x2c-TZVPPall with added diffuse functions, and with no counterpoise correction. Whatever the cluster leaves out, such as most of a molecule's binding by dispersion, stays the hybrid's. As a test of the cut, the change from r²SCAN+rVV10 to HSE06-D3(BJ) in the barrier differs by 0.00 eV between cluster and slab, or 3% of that value.", "zero_point_terms": "They are harmonic, from the vibrations of 13 atoms at and around the reacting bonds, with all the others held. Each is for r²SCAN+rVV10's own states, and needn't suit a method whose value is between others. None is given for a value whose free molecule isn't wholly among those atoms.", "warnings": "The optimiser's points go through the program's interface for dynamics, which can warn of a trajectory's energy whenever the search jumps to an unrelated structure. A real change of electronic state at a given structure shows against its single point, and is then listed as a doubt."}, "known_errors": ["This sort of step missed our check against measurements. Against 3 measured activation energies of hydrides' and HCl's sticking on Si(001) and Ge(001), with zero-point terms added and the lowest of our mechanisms for each, r²SCAN+rVV10 was off by 0.33 eV on average (98% of their mean size), and too low in each. On the same structures the error was 0.26 eV (77%) in HSE06-D3(BJ), 0.21 eV (62%) in rev-vdW-DF2, 0.19 eV (57%) in RPBE. An apparent activation energy of sticking is only a rough measure of the saddle's energy from the gas.", "In 94 random steps of this kind, a second search with two to four times the tries found a path more than 0.1 eV lower, or one with no barrier, in 6, where barriers averaged 1.0 eV. Six slower ones hadn't ended, and neither search can find a mechanism that wasn't among its routes.", "On our structures, mostly of non-metals, VASP's single points repeated 133 of r²SCAN+rVV10's barriers to 0.008 eV on average (1% of their mean size), and 159 reaction energies to 0.012 eV (1%). A finer k-mesh moved such values by under 0.01 eV on average (under 1%), and by 0.17 eV at most.", "Energies are electronic ones, extrapolated to no smearing, with no zero-point, thermal or entropy terms and no spin–orbit coupling. They hold for this slab and coverage, and the slab's size wasn't varied for this case."], "doubts": ["Some of these results are doubtful; see the notes after them."], "reacting_bonds": {"site_and_mechanism": "Ga(C₂H₅)₂ goes to a surface Ge atom and C₂H₅ to the other", "bonds_to_form": ["Ga83–Ge4", "C84–Ge8"], "bonds_to_break": ["Ga83–C84"]}, "outcome": "One saddle was found on the path.", "values": [{"quantity": "barrier", "definition": "The energy of the saddle less that of the adsorbed complex. The path itself starts 0.03 eV above the latter, and no barrier between those two was calculated.", "eV": {"r²SCAN+rVV10": 0.16, "HSE06-D3(BJ)": 0.17, "rev-vdW-DF2": 0.26, "RPBE": 0.27, "ωB97M-V on a cluster": 0.25}, "agreement": "The slab's 3 methods with dispersion span 0.10 eV, or 62% of r²SCAN+rVV10's value.", "zero_point_term_to_add_eV": {"r²SCAN+rVV10": -0.03}}, {"quantity": "saddle's energy from the gas", "definition": "The energy of the saddle less that of the reactants apart. It's negative where the saddle lies below the gas's level.", "eV": {"r²SCAN+rVV10": -0.68, "HSE06-D3(BJ)": -0.77, "rev-vdW-DF2": -0.43, "RPBE": 0.56, "ωB97M-V on a cluster": -0.6}, "agreement": "The slab's 3 methods with dispersion agree on the sign, and span 0.34 eV, or 50% of r²SCAN+rVV10's value. RPBE, without dispersion, has the opposite sign to r²SCAN+rVV10."}, {"quantity": "reverse barrier", "definition": "The energy of the saddle less that of the path's end.", "eV": {"r²SCAN+rVV10": 1.5, "HSE06-D3(BJ)": 1.59, "rev-vdW-DF2": 1.32, "RPBE": 1.23, "ωB97M-V on a cluster": 1.7}, "agreement": "The slab's 3 methods with dispersion span 0.27 eV, or 18% of r²SCAN+rVV10's value.", "zero_point_term_to_add_eV": {"r²SCAN+rVV10": -0.06}}, {"quantity": "largest rise", "definition": "Each method's own largest rise from one state to a later one, between the reactants and the products, among the states that it calculated. In r²SCAN+rVV10 it's from the adsorbed complex to the saddle.", "eV": {"r²SCAN+rVV10": 0.16, "HSE06-D3(BJ)": 0.17, "rev-vdW-DF2": 0.26, "RPBE": 0.56, "ωB97M-V on a cluster": 0.25}, "agreement": "The slab's 3 methods with dispersion span 0.10 eV, or 62% of r²SCAN+rVV10's value.", "zero_point_term_to_add_eV": {"r²SCAN+rVV10": -0.03}}, {"quantity": "adsorption energy", "definition": "The energy of the adsorbed complex less that of the reactants apart. It's negative where the gas binds, before it reacts. Only places near the reacting sites were searched.", "eV": {"r²SCAN+rVV10": -0.84, "HSE06-D3(BJ)": -0.94, "rev-vdW-DF2": -0.7, "RPBE": 0.29, "ωB97M-V on a cluster": -0.85}, "agreement": "The slab's 3 methods with dispersion agree on the sign, and span 0.24 eV, or 29% of r²SCAN+rVV10's value. RPBE, without dispersion, has the opposite sign to r²SCAN+rVV10."}, {"quantity": "reaction energy", "definition": "The energy of the path's end less that of the reactants apart. It's negative where the step releases energy. The product is the minimum in which this path ends, and may not be the lowest.", "eV": {"r²SCAN+rVV10": -2.18, "HSE06-D3(BJ)": -2.36, "rev-vdW-DF2": -1.76, "RPBE": -0.66, "ωB97M-V on a cluster": -2.29}, "agreement": "The slab's 3 methods with dispersion agree on the sign, and span 0.60 eV, or 28% of r²SCAN+rVV10's value. RPBE, without dispersion, has the same sign as r²SCAN+rVV10."}, {"quantity": "reaction energy to the lowest product found", "definition": "The same equation's energy, to the lowest product of this equation alone that DFT met in its search for paths, relaxed again. This case's series take this value. In it Ge4 is bonded to C84, Ge7, Ge8 and Ge16; Ge8 is bonded to Ge20, Ge5, Ge4 and Ga83; Ga83 is bonded to C91, C98 and Ge8; C84 is bonded to H90, H89, C85 and Ge4.", "eV": {"r²SCAN+rVV10": -2.41, "HSE06-D3(BJ)": -2.57, "rev-vdW-DF2": -1.98, "RPBE": -0.86}, "agreement": "The slab's 3 methods with dispersion agree on the sign, and span 0.59 eV, or 24% of r²SCAN+rVV10's value. RPBE, without dispersion, has the same sign as r²SCAN+rVV10."}], "rate_constants": {"about": "log₁₀ of rates in s⁻¹ over one saddle at one site, by harmonic transition-state theory. Each takes its method's energies, and r²SCAN+rVV10's quantum vibrations of the atoms that the zero-point terms cover, with those under 50 cm⁻¹ raised to that. The spread is that of the methods with dispersion. It isn't the whole error, since tunnelling, other paths, anharmonic motion and the other atoms' entropy are left out. None is given where a barrier is too low for the theory, or from a molecule that the method binds by under 3kT. They haven't been checked against measurements, and aren't rates of growth or etching.", "tables": [{"of": "From the adsorbed complex over the saddle. The molecule can desorb instead, so this doesn't rank gases by how readily they react.", "rates": [{"celsius": 300, "log10_per_second": {"r²SCAN+rVV10": 11.2, "HSE06-D3(BJ)": 11.2, "rev-vdW-DF2": 10.3, "RPBE": null, "ωB97M-V on a cluster": 10.4}, "spread_in_decades": 0.9}, {"celsius": 400, "log10_per_second": {"r²SCAN+rVV10": 11.4, "HSE06-D3(BJ)": 11.4, "rev-vdW-DF2": 10.7, "RPBE": null, "ωB97M-V on a cluster": 10.7}, "spread_in_decades": 0.7}, {"celsius": 500, "log10_per_second": {"r²SCAN+rVV10": 11.5, "HSE06-D3(BJ)": 11.5, "rev-vdW-DF2": 10.9, "RPBE": null, "ωB97M-V on a cluster": 11.0}, "spread_in_decades": 0.6}]}, {"of": "Backwards from the path's end over the saddle.", "rates": [{"celsius": 300, "log10_per_second": {"r²SCAN+rVV10": 0.3, "HSE06-D3(BJ)": -0.6, "rev-vdW-DF2": 1.8, "RPBE": 2.7, "ωB97M-V on a cluster": -1.5}, "spread_in_decades": 3.3}, {"celsius": 400, "log10_per_second": {"r²SCAN+rVV10": 2.2, "HSE06-D3(BJ)": 1.5, "rev-vdW-DF2": 3.5, "RPBE": 4.2, "ωB97M-V on a cluster": 0.7}, "spread_in_decades": 2.8}, {"celsius": 500, "log10_per_second": {"r²SCAN+rVV10": 3.6, "HSE06-D3(BJ)": 3.0, "rev-vdW-DF2": 4.8, "RPBE": 5.4, "ωB97M-V on a cluster": 2.3}, "spread_in_decades": 2.5}]}]}, "states": {"about": "All of these are r²SCAN+rVV10's, unless a key names another method. An atom's number is its place in the cell, and a bonded neighbour is any atom within about 1.3 times the sum of the covalent radii, which at a saddle can be a mere contact. Energies count from the surface before the step, with any arriving gas far away. An imaginary wavenumber is from DFT's curvature along a direction that the optimiser's model gave, so its size is a lower limit. Stiff vibrations are the harmonic ones above 1300 cm⁻¹, of the atoms around the reacting bonds alone. Bader's charges are left out where their basins were doubtful, and on a slab with covalent bonds between like atoms, where their signs can mislead. Löwdin's are on another scale, and are too positive by the electrons that their orbitals miss, as their mean shows. A slab's gap and edges are those of the whole thin slab at its k-points, surface states and underside included, so they aren't the material's own. Those points omit Γ, so they can overstate even the slab's gap, and serve only to compare states. Where a molecule has no bound empty level, its LUMO is a state of its box. The dipole is the whole cell's, and is positive where its positive end is on top.", "in_order": [{"state": "the surface before the step", "is": "a minimum", "bonded_neighbours_Å": {"Ge4": "Ge8 2.43, Ge7 2.43, Ge16 2.43", "Ge8": "Ge4 2.43, Ge5 2.50, Ge20 2.57"}, "loewdin_charges_e": {"Ge4": 0.18, "Ge8": -0.08, "mean of all atoms": 0.03}, "gap_eV": {"r²SCAN+rVV10": 0.98, "HSE06-D3(BJ)": 1.33}, "band_edges_from_the_vacuum_eV": {"r²SCAN+rVV10": {"highest_filled": -5.0, "lowest_empty": -4.02}, "HSE06-D3(BJ)": {"highest_filled": -5.14, "lowest_empty": -3.81}}, "dipole_e_Å": -0.06}, {"state": "the arriving gas", "is": "a molecule of GaC₆H₁₅", "lengths_Å": {"Ga83–C84": 1.97}, "stiff_vibrations_per_cm": [1448, 3007, 3053], "bonded_neighbours_Å": {"Ga83": "C91 1.97, C84 1.97, C98 1.97", "C84": "H89 1.09, H90 1.10, C85 1.53, Ga83 1.97"}, "loewdin_charges_e": {"Ga83": 0.89, "C84": -0.57, "mean of all atoms": 0.03}, "homo_lumo_gap_eV": {"r²SCAN+rVV10": 4.66, "HSE06-D3(BJ)": 5.38}}, {"state": "the adsorbed complex", "is": "a minimum off the path, the lowest that was found with the gas whole, which may lie at another site", "energy_eV": -0.84, "lengths_Å": {"Ga83–C84": 1.99, "Ga83–Ge8": 2.69, "H101–Ge4": 2.38}, "stiff_vibrations_per_cm": [1446, 3002, 3035], "bonded_neighbours_Å": {"Ge4": "Ge8 2.42, Ge16 2.43, Ge7 2.43", "Ge8": "Ge4 2.42, Ge5 2.48, Ge20 2.53, Ga83 2.69", "Ga83": "C84 1.99, C91 2.00, C98 2.01, Ge8 2.69", "C84": "H90 1.09, H89 1.10, C85 1.53, Ga83 1.99", "H101": "C99 1.11"}, "loewdin_charges_e": {"Ge4": 0.23, "Ge8": -0.02, "Ga83": 0.6, "C84": -0.55, "H101": 0.13, "mean of all atoms": 0.03}, "gap_eV": {"r²SCAN+rVV10": 1.05, "HSE06-D3(BJ)": 1.4}, "dipole_e_Å": -0.29, "other_bonds_since_the_reactants": "Ge8–Ga83 formed"}, {"state": "the path's start", "is": "a minimum", "energy_eV": -0.81, "lengths_Å": {"Ga83–Ge4": 2.68, "C84–Ge8": 2.95, "Ga83–C84": 2.04}}, {"state": "the saddle", "is": "a saddle", "energy_eV": -0.68, "lengths_Å": {"Ga83–Ge4": 2.6, "C84–Ge8": 2.49, "Ga83–C84": 2.22}, "angles_deg": {"C84–Ga83–Ge4": 81, "Ga83–C84–Ge8": 101}, "imaginary_wavenumber_per_cm": 332, "stiff_vibrations_per_cm": [1375, 2998, 3143], "bonded_neighbours_Å": {"Ge4": "Ge16 2.46, Ge7 2.46, Ge8 2.46, Ga83 2.60", "Ge8": "Ge20 2.44, Ge5 2.45, Ge4 2.46, C84 2.49", "Ga83": "C98 1.98, C91 1.98, C84 2.22, Ge4 2.60", "C84": "H90 1.09, H89 1.09, C85 1.51, Ga83 2.22, Ge8 2.49"}, "loewdin_charges_e": {"Ge4": -0.09, "Ge8": 0.2, "Ga83": 0.6, "C84": -0.46, "mean of all atoms": 0.03}, "gap_eV": {"r²SCAN+rVV10": 1.72, "HSE06-D3(BJ)": 2.11}, "dipole_e_Å": 0.06}, {"state": "the path's end", "is": "a minimum", "energy_eV": -2.18, "lengths_Å": {"Ga83–Ge4": 2.45, "C84–Ge8": 2.0, "Ga83–C84": 3.71}, "stiff_vibrations_per_cm": [1443, 2985, 3046], "bonded_neighbours_Å": {"Ge4": "Ge16 2.42, Ge7 2.44, Ge8 2.44, Ga83 2.45", "Ge8": "C84 2.00, Ge4 2.44, Ge5 2.44, Ge20 2.47", "Ga83": "C91 1.98, C98 1.98, Ge4 2.45", "C84": "H90 1.09, H89 1.10, C85 1.51, Ge8 2.00"}, "loewdin_charges_e": {"Ge4": -0.09, "Ge8": 0.26, "Ga83": 0.6, "C84": -0.44, "mean of all atoms": 0.03}, "gap_eV": {"r²SCAN+rVV10": 2.02, "HSE06-D3(BJ)": 2.4}, "dipole_e_Å": 0.25}]}, "structures": {"about": "Positions in Å of the reacting groups and the atoms that hold them, with the vacuum along +z. The slab is periodic in its plane, so two bonded atoms may be printed a cell apart. The minima and saddles are r²SCAN+rVV10's.", "the path's start": "Ge4 1.93 4.02 15.51; Ge5 6.00 4.25 15.15; Ge7 0.06 5.61 15.17; Ge8 3.86 5.37 14.88; Ge16 2.01 2.85 13.30; Ge20 4.00 7.13 13.21; Ga83 2.39 4.27 18.14; C84 3.23 6.07 17.67; C85 3.59 6.99 18.83; H86 4.02 7.94 18.50; H87 2.69 7.23 19.41; H88 4.31 6.52 19.51; H89 4.15 5.80 17.11; H90 2.54 6.58 16.99; C91 0.57 4.31 18.91; C92 -0.07 2.92 19.03; H93 -1.05 2.95 19.51; H94 -0.19 2.46 18.05; H95 0.56 2.25 19.62; H96 0.66 4.77 19.91; H97 -0.08 4.98 18.34; C98 3.59 2.82 18.75; C99 3.90 2.97 20.25; H100 4.52 2.16 20.63; H101 4.42 3.91 20.46; H102 2.98 2.98 20.85; H103 3.11 1.86 18.57; H104 4.52 2.81 18.18", "the saddle": "Ge4 1.94 4.03 15.41; Ge5 6.00 4.27 15.14; Ge7 0.07 5.61 15.14; Ge8 3.89 5.49 15.02; Ge16 1.99 2.81 13.28; Ge20 4.00 7.14 13.22; Ga83 2.28 4.13 17.98; C84 3.39 5.97 17.41; C85 3.94 7.04 18.32; H86 4.37 7.89 17.78; H87 3.15 7.43 18.96; H88 4.73 6.64 18.96; H89 4.11 5.20 17.10; H90 2.56 6.27 16.77; C91 0.55 4.49 18.88; C92 -0.16 3.17 19.21; H93 -1.11 3.34 19.74; H94 -0.40 2.61 18.30; H95 0.45 2.52 19.83; H96 0.77 5.04 19.80; H97 -0.08 5.14 18.28; C98 3.54 2.81 18.73; C99 3.95 3.20 20.15; H100 4.62 2.46 20.60; H101 4.47 4.16 20.17; H102 3.08 3.29 20.81; H103 3.05 1.83 18.73; H104 4.42 2.71 18.09", "the path's end": "Ge4 1.95 4.10 15.24; Ge5 5.97 4.25 15.21; Ge7 0.02 5.60 15.15; Ge8 3.90 5.56 15.29; Ge16 1.99 2.79 13.20; Ge20 3.99 7.06 13.32; Ga83 1.70 3.11 17.47; C84 3.62 6.26 17.14; C85 4.53 7.34 17.70; H86 4.37 8.29 17.19; H87 4.33 7.50 18.77; H88 5.59 7.08 17.60; H89 3.70 5.34 17.73; H90 2.57 6.58 17.18; C91 0.09 3.59 18.53; C92 -0.65 2.38 19.10; H93 -1.43 2.68 19.81; H94 -1.14 1.81 18.31; H95 0.02 1.69 19.62; H96 0.49 4.20 19.35; H97 -0.58 4.23 17.97; C98 3.15 2.25 18.51; C99 3.18 2.78 19.94; H100 3.98 2.31 20.53; H101 3.37 3.86 19.97; H102 2.24 2.60 20.46; H103 2.99 1.17 18.50; H104 4.11 2.41 18.00"}, "notes_on_the_results": {"doubts": ["Another proposed path, which might be lower, came to nothing in DFT. The path has a hump, at which no saddle was found."]}, "run_times": ["relaxations with the learned potential PET-MAD and D3(BJ) (82 atoms): 18 s on 8 vCPUs (Intel Xeon).", "search for the step's paths with the learned potential PET-MAD and D3(BJ) (104 atoms): 2,243 s on 16 vCPUs (Intel Xeon).", "r²SCAN+rVV10 relaxation in our DFT code, with the learned potential PET-MAD choosing the steps, 9 runs (82 to 104 atoms): 80 to 1,008 s each on 16 vCPUs (AMD EPYC, Intel Xeon).", "r²SCAN+rVV10 single point in our DFT code, with a search for lower electronic states, 12 runs (82 to 104 atoms): 188 to 482 s each on 16 vCPUs (AMD EPYC, AMD EPYC 9755, Intel Xeon).", "r²SCAN+rVV10 relaxation of a molecule in our DFT code, with the learned potential PET-MAD choosing the steps (22 atoms): 70 s on 8 vCPUs (AMD EPYC).", "r²SCAN+rVV10 single point of a molecule in our DFT code, with a search for lower electronic states (22 atoms): 33 s on 8 vCPUs (AMD EPYC).", "r²SCAN+rVV10 search for saddles and their ends in our DFT code, with the learned potential PET-MAD choosing the steps (104 atoms): 17,272 s on 16 vCPUs (AMD EPYC).", "search for the lowest product with the learned potential PET-MAD and D3(BJ) (104 atoms): 460 s on 16 vCPUs (Intel Xeon).", "rev-vdW-DF2 single point in our DFT code, with a search for lower electronic states, 2 runs (82 to 104 atoms): 182 to 196 s each on 16 vCPUs (AMD EPYC, Intel Xeon).", "RPBE single point in our DFT code, with a search for lower electronic states, 2 runs (82 to 104 atoms): 87 to 160 s each on 16 vCPUs (AMD EPYC, Intel Xeon).", "HSE06-D3(BJ) single point in our DFT code, with a search for lower electronic states (104 atoms): 28 s on one H100.", "ωB97M-V single point in our DFT code, with a search for lower electronic states (104 atoms): 74 s on one H100.", "rev-vdW-DF2 single point of a molecule in our DFT code, with a search for lower electronic states (22 atoms): 21 s on 8 vCPUs (AMD EPYC).", "RPBE single point of a molecule in our DFT code, with a search for lower electronic states (22 atoms): 14 s on 8 vCPUs (AMD EPYC).", "HSE06-D3(BJ) single point of a molecule in our DFT code, with a search for lower electronic states (22 atoms): 16 s on one H200.", "HSE06-D3(BJ) single point in our DFT code, with a search for lower electronic states (82 atoms): 23 s on one H200.", "rev-vdW-DF2 single points on 3 structures in our DFT code, with a search for lower electronic states (104 atoms): 1,133 s on 16 vCPUs (Intel Xeon).", "RPBE single points on 3 structures in our DFT code, with a search for lower electronic states (104 atoms): 454 s on 16 vCPUs (Intel Xeon 6975P-C).", "HSE06-D3(BJ) single points on 3 structures in our DFT code, with a search for lower electronic states (104 atoms): 86 s on one H100.", "r²SCAN+rVV10 force constants by finite differences in our DFT code, 4 runs (82 to 104 atoms): 572 to 2,128 s each on 16 vCPUs (AMD EPYC, Intel Xeon).", "r²SCAN+rVV10 force constants by finite differences in our DFT code (22 atoms): 236 s on 8 vCPUs (AMD EPYC).", "single points of a molecule or a capped cluster in HSE06-D3(BJ), ωB97M-V, r²SCAN+rVV10, in a triple-zeta basis, in our DFT code, 2 runs (18 to 22 atoms): 14 to 45 s each on 8 vCPUs (AMD EPYC).", "single points of a molecule or a capped cluster in HSE06-D3(BJ), ωB97M-V, r²SCAN+rVV10, in a triple-zeta basis, in our DFT code, 3 runs (40 atoms): 47 to 65 s each on 16 vCPUs (AMD EPYC)."]}